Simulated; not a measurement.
{"formula": "BaCuZn2", "space_group": "R-3m", "property": "orbital make-up of the electronic states", "method": {"name": "r²SCAN, with Löwdin's projections of the states", "program": "our DFT code", "known_error": "In our tests on 61 crystals, our DFT code and VASP agreed within 0.05 eV on a centre and 1 point on a share nine times in ten, but another choice of orbitals often changes a share by 10 to 60% of itself, and typically moves a centre by 0.1 eV, or by 0.3 for an early metal's d and 0.7 for a metal's p."}, "notes": ["Our DFT code projects the states on free atoms' orbitals, made orthogonal by Löwdin's method, and our own script averages over energy, so counts and shares are approximate.", "A shell's centre is the mean energy of the middle 80% of its filled states, over all its element's atoms, and its marks are the means around their 10% and 90% points. Its count includes its share of the bonds, so a formally empty shell has one too.", "In our tests against measurement (in arXiv:1505.05245 and arXiv:2007.11150), r²SCAN put the d states of Zn and Cd 1.6 to 3.2 eV too high.", "Energies are from the Fermi level, and states are counted down to −12 eV, or −17 for Ba 5p and Zn 3d. A shell may have gaps between its marks, so its centre is a mean and needn't be a level. Weight in a distant band can pull a mark far out, and the centre too.", "Densities of states are of both spins, and are converged to about 5%, except beside narrow peaks and in dips. Those at the Fermi level are averaged over about 0.1 eV, so beside a steep edge they take in its tail.", "The empty d shell of Ba is projected on for the shares, and not for the counts.", "The d shell of Ba is wide enough to take in part of the neighbours' states, so its weight at the Fermi level can be too high.", "These states are calculated without spin–orbit coupling, which would split Ba 5p."], "caution": "Some of these results are doubtful; see the notes after them.", "values": {"filled_shells": {"Ba 5p": {"electrons_per_atom": 6.0, "centre_eV": -14.27, "lower_mark_eV": -14.5, "upper_mark_eV": -14.1}, "Cu 3d": {"electrons_per_atom": 9.8, "centre_eV": -2.98, "lower_mark_eV": -3.7, "upper_mark_eV": -2.6}, "Zn 3d": {"electrons_per_atom": 10.0, "centre_eV": -7.42, "lower_mark_eV": -7.8, "upper_mark_eV": -7.0}}, "states_at_the_fermi_level_per_eV_per_atom": 0.63, "mean_states_per_eV_per_atom_in_ranges_from_the_fermi_level": {"−1.5 to 0 eV": 0.42, "−0.3 to 0 eV": 0.65, "0 to 0.3 eV": 0.6, "0 to 1.5 eV": 0.66}, "shares_at_the_fermi_level_percent": {"Ba 5d": 49, "Cu 3d": 4, "Zn 3d": 1, "the rest": 47}, "states_at_the_fermi_level_per_eV_per_atom_of_its_element": {"Ba 5d": 1.22, "Cu 3d": 0.096, "Zn 3d": 0.009}}, "structure": {"cell": {"a": 4.304, "c": 17.524}, "sites": [["Ba", "3a", 0, 0, 0], ["Cu", "3b", 0, 0, 0.5], ["Zn", "6c", 0, 0, 0.1893]], "relaxed_in": "r²SCAN", "starting_structure": "a calculated one from the Alexandria database"}, "ground_state": {"method": "r²SCAN", "program": "our DFT code", "energy_above_hull_meV_per_atom": 17, "magnetic_order": "none"}, "notes_on_the_results": {"notes": ["Within 1.5 eV of the Fermi level the density of states, per eV and atom and averaged over about 0.1 eV, is highest (0.92) at +0.65 eV. Within 1.5 eV of the Fermi level it is lowest (0.31) at −1.05 eV.", "The rest of the states lies in shells that aren't named, such as most elements' outer s, or in no orbital, as between the atoms. At the Fermi level it is so large that the named shells are a poor description. Most metals' empty p shells aren't projected on, so their neighbours' counts and shares take in part of that weight.", "The remaining notes are on the crystal's structure and ground state.", "The crystal lies 17 meV per atom above another structure of this formula, one from Alexandria in space group P2_1/m."]}, "run_times": {"this_property": ["Our DFT code, r²SCAN single point with density of states, 2 runs (4 atoms, 10×10×10 k-mesh, 18×18×18 k-mesh for the density of states): 14 to 15 s each on 16 vCPUs.", "Of these, the runs added for the analysis of the shells (methods run: r²SCAN) used 4.0 vCPU-minutes.", "Of these, the runs added for the analysis of the Fermi level (methods run: r²SCAN) used 3.7 vCPU-minutes.", "A calculation may also rest on runs that weren't added for it."]}}